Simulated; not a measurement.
{"material": "amorphous Sb₈Ge₅S₅₀Te₃₇", "nominal_atomic_percent": {"Ge": 5.0, "S": 50.0, "Sb": 8.0, "Te": 37.0}, "how_its_cells_were_made": "A learned potential (a NEP) cooled 6 melts of about 100 atoms (starting temperature 1200 K) at 0.7 K/ps, under 0.3 GPa, and another, PET-MAD, annealed them. VASP, in r²SCAN+rVV10 without spin, then relaxed each glass's atoms and volume at 0 K. The melts were cooled under a load, which was chosen to bring six trial glasses near their measured densities. So fast a quench leaves more disorder than a real glass has, and the composition may really crystallise or unmix.", "cell": "Number 5 of 6. One cell's values scatter about the glass's.", "atoms_in_the_cell": {"Ge": 5, "S": 50, "Sb": 8, "Te": 37}, "structure": {"method": "A learned potential's quench, last relaxed in r²SCAN+rVV10 by our DFT code.", "cubic_cell_side_angstrom": 14.6, "positions_angstrom": {"Ge": [[10.98, 2.14, 12.55], [5.27, 13.07, 0.03], [7.26, 11.99, 2.82], [5.8, 14.06, 9.17], [1.1, 11.8, 7.79]], "S": [[4.22, 8.73, 13.44], [8.32, 7.43, 7.12], [12.23, 14.0, 6.58], [12.7, 14.26, 13.95], [1.56, 8.96, 4.86], [10.24, 11.49, 5.02], [9.17, 12.2, 1.65], [12.1, 3.07, 6.16], [2.26, 2.03, 9.21], [14.24, 5.13, 0.2], [7.0, 13.94, 13.59], [6.93, 10.11, 4.06], [11.36, 1.12, 14.55], [1.27, 13.58, 6.48], [2.92, 10.36, 5.47], [6.98, 13.76, 4.07], [13.5, 6.33, 1.65], [8.93, 3.93, 5.26], [3.93, 0.95, 11.94], [6.39, 12.45, 10.66], [3.99, 6.83, 14.18], [7.19, 13.93, 7.41], [9.26, 10.52, 12.52], [11.5, 4.28, 12.69], [2.29, 2.13, 5.76], [6.39, 1.38, 10.15], [2.92, 10.46, 7.53], [14.3, 13.67, 10.25], [3.81, 14.02, 8.35], [9.39, 11.38, 8.7], [9.37, 2.85, 8.7], [5.6, 4.34, 1.15], [11.62, 8.7, 7.68], [3.93, 4.78, 7.46], [5.7, 5.07, 6.45], [8.77, 2.09, 12.18], [3.84, 12.01, 13.23], [5.54, 11.44, 1.5], [12.51, 10.56, 10.62], [1.67, 3.9, 9.76], [1.01, 12.14, 10.06], [11.93, 1.13, 10.86], [6.94, 10.7, 6.02], [11.89, 7.3, 11.47], [2.48, 11.55, 0.16], [14.22, 0.5, 3.8], [11.71, 12.76, 13.04], [8.69, 6.17, 10.73], [13.86, 10.88, 7.09], [4.44, 0.34, 0.94]], "Sb": [[5.57, 12.82, 5.95], [10.92, 5.25, 10.41], [8.87, 0.87, 10.08], [4.08, 2.2, 7.5], [10.44, 9.4, 9.82], [13.95, 12.7, 5.23], [5.67, 1.44, 13.67], [9.89, 2.0, 6.46]], "Te": [[7.15, 10.67, 9.27], [0.18, 6.3, 7.12], [7.1, 9.34, 12.79], [12.88, 8.86, 4.14], [4.53, 7.86, 3.1], [0.35, 11.55, 13.6], [10.62, 6.63, 7.13], [4.87, 7.65, 9.75], [10.19, 9.35, 3.95], [0.37, 8.17, 9.14], [8.26, 1.54, 2.25], [5.69, 5.3, 3.43], [7.32, 5.75, 8.54], [2.84, 8.68, 11.33], [10.99, 9.69, 14.03], [7.54, 8.67, 0.82], [9.77, 7.28, 0.07], [7.43, 4.84, 14.26], [7.04, 2.64, 4.54], [2.51, 7.01, 1.5], [1.86, 0.28, 12.95], [1.41, 0.14, 2.39], [0.39, 3.92, 3.83], [2.68, 4.58, 11.91], [5.2, 5.26, 11.18], [14.32, 8.99, 14.42], [13.68, 10.53, 2.13], [1.2, 3.28, 1.17], [9.46, 3.74, 1.27], [13.35, 1.35, 7.34], [0.23, 2.43, 13.15], [14.27, 6.82, 11.42], [12.48, 4.76, 3.29], [10.64, 13.16, 3.28], [3.48, 1.61, 3.76], [11.92, 12.92, 10.5], [2.5, 6.83, 5.71]]}}, "density": {"method": "The volume that VASP's r²SCAN+rVV10 gave after the learned potential's quench.", "known_error": "It was about 4% under the measured density in 32 chalcogenide glasses and films.", "g_per_cm3": 4.09}, "thermal_conductivity": {"method": "Calculated by the harmonic theory of Allen and Feldman, in r²SCAN+rVV10 without spin, by our plane-wave PAW DFT code. That relaxed the cell's atoms again at its volume, to 0.003 eV/Å, and found its force constants by perturbation theory, at 300 eV and Γ. They were interpolated to 4×4×4 wavevectors. The long-ranged forces of the Born charges are left out in this cell, where the filled and empty levels at that k-point, which may be a defect's, lie within 0.5 eV, and the levels there are smeared by 0.05 eV. A mode's diffusivity sums its couplings to the others by the heat flux, and we gave that sum's delta function a Gaussian's standard deviation of 0.41 meV, which is four spacings of the lower half of the modes. The modes have Bose–Einstein statistics, and the structure is frozen at every temperature. Anharmonicity, the long free paths of sound waves, any electrons' heat and a film's interfaces are left out.", "known_error": "It usually reads low, and it failed its check on changes. For about 35 chalcogenide glasses and films at room temperature, it gave a median of about 0.75 of the measured value, and 0.6 to 1.15 for eight in ten. Most bulk selenides read about 0.7, as did Ge₂Sb₂Te₅, the best-measured film, while one laboratory's films and two Te-rich glasses mostly read high. It followed the changes among bulk Ge–Ga–Se glasses, but among like tellurides it did worse than assuming none. Other temperatures are unchecked, and many such glasses soften or crystallise below 600 K.", "at_300_k_w_per_m_k": 0.13, "along_x_y_and_z_at_300_k_w_per_m_k": [0.138, 0.123, 0.129], "by_temperature_w_per_m_k": {"100 K": 0.12, "150 K": 0.125, "200 K": 0.128, "250 K": 0.129, "300 K": 0.13, "400 K": 0.13, "500 K": 0.131, "600 K": 0.131}}, "run_times": ["r²SCAN+rVV10 relaxation, perturbation theory and Allen–Feldman sums in our DFT code (100 atoms): 947 s on 16 vCPUs (AMD EPYC)."]}